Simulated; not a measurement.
{"material": "amorphous Al₅₉Hf₄₁ oxide", "family": "amorphous high-κ oxides", "design": {"base": "Hf", "second": "Al", "second_percent": 59, "third": null, "third_percent": 0, "fourth": null, "fourth_percent": 0, "nitrogen": 0}, "nominal_atomic_percent": {"Al": 21.81, "Hf": 15.16, "O": 63.03}, "method": "One cell of this glass, which learned potentials quenched from the melt and DFT then relaxed. One cell's values scatter about the glass's. Springs kept the hot anions from pairing. So fast a quench leaves more disorder than a real glass has, and the composition may really crystallise or unmix. VASP then calculated the cells in r²SCAN+rVV10 at one k-point, without spin. A cell counts as relaxed if no force is over 0.15 eV/Å. A learned potential proposes how the ions follow a strain or a field, and directions in which it slides are pinned. That can leave one cell's modulus a fifth too high. The moduli are Voigt's averages, an upper bound. Neighbours are counted within 1.32 times the cation's usual distance to its three nearest anions, and their means are over the cations. The mean bond length averages each kind of bond's median. The formation energy is from the elements' crystals and molecules, whose runs had their own cutoff and k-meshes, with no correction. The electrons' responses are plain r²SCAN's. The spectrum is of independent electrons on a finer mesh, with the empty bands raised by HSE06's shift. Tauc's line is fitted where α is 30,000 to 200,000 per cm, and no gap is given where it ends well below the cells' lowest transitions. The index is at 633 nm, from ε∞ in a finite field, with that spectrum's dispersion.", "check_against_measurements": {"summary": "Against measurements on dense films and bulk glasses of oxides and oxynitrides, this method's mean error, and its root-mean-square error in a change, were: density 1% low and 5% (45 cases); Young's modulus 18% low and 21% (29 cases); index 1% high and 3% (34 cases); dielectric constant κ 3% low and 37% (76 cases); Tauc gap 13% low and 23% (31 cases, and 1 with no value). Over amorphous materials of all sorts, they were 1% high and 2% for 50 bond lengths, and 1% high and 13% for 53 coordination numbers. No formation energy or thermal conductivity was compared.", "properties": {"density": {"bar": "met", "least_change_taken_as_resolved": "12%"}, "Young's modulus": {"bar": "missed, with an error in a change of 21% (23% among films), against a bar of 11% and 64% for predicting no change", "least_change_taken_as_resolved": "26%"}, "refractive index": {"bar": "missed, with an error in a change of 4.1% among films, against a bar of 3.5% and 19% for predicting no change", "least_change_taken_as_resolved": "7%"}, "dielectric constant κ": {"bar": "missed, with an error in a change of 37% (45% among films), against a bar of 15% and 90% for predicting no change", "least_change_taken_as_resolved": "57%"}, "Tauc gap": {"bar": "missed, with an error in a change of 23%, against a bar of 9% and 39% for predicting no change", "least_change_taken_as_resolved": "26%"}, "mean bond length": {"bar": "missed, with an error in a change of 2.7% among films, against a bar of 2% and 22% for predicting no change", "least_change_taken_as_resolved": "4%"}, "mean coordination number": {"bar": "missed, with an error in a change of 13% (15% among films), against a bar of 10% and 69% for predicting no change", "least_change_taken_as_resolved": "17%"}}}, "atoms_in_the_cell": {"Al": 22, "Hf": 15, "O": 63}, "density_g_per_cm3": 6.278, "youngs_modulus_gpa": 139.121, "mean_coordination": 5.351, "mean_bond_length_angstrom": 1.956, "formation_energy_ev_per_atom": -3.439, "static_dielectric_constant": 12.658, "refractive_index": 1.877, "tauc_gap_ev": 5.891, "bulk_modulus_gpa": 122.1, "shear_modulus_gpa": 53.096, "electronic_dielectric_constant": 3.448, "hse06_gap_between_levels_at_gamma_ev": 5.279, "failures": [], "structure_from_the_learned_potential": {"cubic_cell_side_angstrom": 10.488, "positions_angstrom": {"Al": [[9.088, 3.281, 7.421], [8.729, 8.464, 10.148], [5.113, 0.13, 6.904], [4.507, 7.602, 5.062], [9.928, 3.334, 4.804], [9.198, 4.884, 9.842], [5.31, 7.453, 0.197], [7.554, 7.403, 2.095], [1.88, 7.441, 6.938], [0.369, 9.517, 8.453], [1.0, 1.223, 2.798], [6.618, 2.635, 5.336], [8.244, 8.524, 4.85], [4.875, 4.921, 5.535], [3.072, 2.577, 1.914], [7.9, 5.588, 4.95], [6.296, 10.035, 0.037], [3.47, 2.079, 5.017], [8.196, 4.506, 2.18], [2.826, 9.714, 4.76], [1.351, 3.692, 10.354], [1.722, 4.195, 6.425]], "Hf": [[1.051, 4.953, 2.91], [5.795, 10.076, 3.791], [0.366, 8.642, 2.354], [4.407, 2.274, 9.561], [1.728, 1.365, 7.791], [7.959, 0.458, 7.676], [6.511, 7.81, 7.508], [9.517, 1.428, 0.078], [4.757, 5.224, 2.161], [1.534, 6.729, 10.158], [9.648, 6.385, 7.293], [10.385, 10.41, 5.3], [6.365, 2.109, 1.784], [2.816, 9.888, 10.364], [4.007, 5.574, 8.508]], "O": [[3.397, 4.964, 6.629], [2.128, 9.821, 8.459], [8.489, 2.089, 8.604], [9.118, 8.064, 1.469], [10.124, 3.38, 10.051], [1.141, 4.019, 4.737], [6.059, 1.318, 10.261], [6.386, 1.372, 6.655], [3.94, 6.215, 0.406], [5.894, 6.852, 1.783], [1.313, 2.671, 1.542], [8.321, 10.296, 9.841], [5.034, 3.914, 8.777], [2.896, 8.119, 5.689], [7.142, 8.6, 3.508], [8.2, 2.549, 1.332], [1.467, 9.99, 3.564], [2.596, 2.569, 6.417], [4.019, 0.912, 8.103], [6.103, 0.01, 1.859], [0.364, 3.113, 7.207], [0.538, 0.726, 9.533], [0.971, 5.208, 0.903], [8.022, 6.092, 3.281], [2.751, 1.731, 3.436], [4.217, 0.446, 5.275], [5.644, 8.984, 5.876], [2.273, 4.922, 9.347], [0.015, 8.509, 9.828], [2.672, 7.282, 8.523], [6.521, 1.562, 3.83], [2.371, 2.512, 9.374], [8.538, 4.792, 8.172], [2.984, 4.344, 2.622], [4.603, 3.164, 1.131], [4.648, 9.137, 10.416], [0.976, 6.884, 3.068], [8.51, 2.592, 5.827], [6.993, 8.364, 0.27], [6.27, 9.763, 8.193], [10.343, 6.094, 9.211], [0.29, 8.252, 7.094], [3.319, 1.03, 0.821], [8.283, 9.975, 5.827], [1.057, 5.882, 6.741], [5.224, 6.558, 6.471], [9.831, 8.769, 4.198], [6.462, 4.095, 2.517], [4.6, 6.036, 4.101], [1.966, 8.443, 0.957], [9.624, 4.038, 3.147], [9.362, 4.986, 5.691], [7.956, 7.136, 5.93], [4.166, 8.909, 3.721], [10.102, 0.279, 7.335], [8.284, 5.42, 0.701], [6.669, 4.494, 5.491], [10.39, 0.304, 1.676], [8.327, 7.778, 8.43], [1.764, 0.106, 5.976], [4.804, 3.18, 4.991], [10.417, 1.614, 4.221], [5.579, 6.887, 9.0]]}}, "structure_relaxed_by_dft": {"cubic_cell_side_angstrom": 10.421, "positions_angstrom": {"Al": [[9.032, 3.287, 7.397], [8.701, 8.352, 10.089], [5.063, 0.09, 6.907], [4.43, 7.567, 5.07], [9.865, 3.3, 4.792], [9.163, 4.829, 9.756], [5.134, 7.376, 0.21], [7.438, 7.533, 2.094], [1.831, 7.804, 7.119], [0.113, 9.547, 8.491], [0.976, 1.18, 2.753], [6.569, 2.633, 5.317], [8.184, 8.46, 4.819], [4.857, 4.893, 5.455], [3.072, 2.468, 1.858], [7.869, 5.586, 4.978], [5.895, 9.97, 0.254], [3.421, 2.091, 4.974], [8.142, 4.718, 2.266], [2.81, 9.679, 4.706], [1.396, 3.664, 10.217], [1.71, 4.277, 6.413]], "Hf": [[1.06, 4.878, 2.879], [5.717, 10.074, 3.895], [0.378, 8.576, 2.291], [4.39, 2.214, 9.493], [1.685, 1.347, 7.647], [7.916, 0.517, 7.558], [6.489, 7.741, 7.521], [9.542, 1.406, 10.417], [4.714, 5.155, 2.144], [1.587, 6.668, 10.156], [9.647, 6.361, 7.269], [10.319, 10.313, 5.241], [6.399, 2.086, 1.806], [2.586, 9.829, 10.134], [3.997, 5.535, 8.354]], "O": [[3.402, 4.928, 6.516], [1.925, 9.545, 8.137], [8.437, 2.097, 8.594], [9.049, 7.952, 1.444], [10.109, 3.319, 9.927], [1.142, 3.994, 4.726], [6.077, 1.23, 10.192], [6.262, 1.41, 6.647], [3.808, 6.162, 0.52], [5.899, 6.772, 1.691], [1.301, 2.585, 1.502], [8.789, 10.075, 9.362], [5.017, 3.879, 8.731], [2.866, 8.165, 5.735], [7.075, 8.645, 3.488], [8.245, 2.158, 1.317], [1.423, 9.894, 3.549], [2.621, 2.605, 6.407], [3.91, 0.728, 8.133], [5.752, 0.086, 1.961], [0.375, 3.171, 7.168], [0.807, 0.617, 9.551], [1.003, 5.093, 0.88], [7.936, 6.188, 3.325], [2.739, 1.647, 3.396], [4.203, 0.474, 5.272], [5.596, 8.92, 5.865], [2.292, 4.894, 9.21], [0.129, 8.337, 9.815], [2.744, 7.283, 8.586], [6.567, 1.567, 3.838], [2.398, 2.513, 9.253], [8.452, 4.771, 8.124], [2.983, 4.237, 2.615], [4.604, 3.103, 1.11], [4.463, 9.01, 10.318], [1.001, 6.799, 2.998], [8.442, 2.545, 5.839], [6.962, 8.561, 0.366], [6.295, 9.7, 8.111], [10.345, 5.985, 9.144], [0.059, 8.326, 7.026], [3.297, 0.975, 0.708], [8.235, 9.932, 5.768], [1.14, 6.05, 6.738], [5.184, 6.511, 6.466], [9.749, 8.68, 4.13], [6.496, 4.062, 2.466], [4.586, 6.028, 4.056], [2.016, 8.411, 0.99], [9.514, 4.035, 3.142], [9.329, 4.946, 5.679], [7.893, 7.114, 5.933], [4.121, 8.849, 3.718], [10.097, 0.473, 7.235], [8.267, 5.331, 0.683], [6.641, 4.472, 5.462], [10.37, 0.214, 1.611], [8.247, 7.576, 8.492], [1.781, 0.219, 5.85], [4.775, 3.173, 4.874], [10.322, 1.601, 4.161], [5.543, 6.815, 9.008]]}}, "run_times": ["melt and quench on the learned potential PET-MAD-S 1.6, 4 runs (100 atoms): 6,745 to 7,017 s each on 4 vCPUs (AMD EPYC).", "r²SCAN+rVV10 relaxation in VASP, 6 runs (100 to 103 atoms): 227 to 526 s each on 16 vCPUs (AMD EPYC, Intel Xeon).", "r²SCAN response to a field in VASP, 4 runs (100 to 103 atoms): 585 to 1,465 s each on 16 vCPUs (AMD EPYC, Intel Xeon).", "r²SCAN+rVV10 force constants in VASP, 4 runs (100 to 103 atoms): 423 to 806 s each on 16 vCPUs (AMD EPYC, Intel Xeon).", "r²SCAN+rVV10 elastic constants in VASP, 6 runs (100 to 103 atoms): 654 to 1,284 s each on 16 vCPUs (AMD EPYC, Intel Xeon).", "HSE06 levels in VASP, 4 runs (100 to 103 atoms): 117 to 216 s each on 16 vCPUs (AMD EPYC, Intel Xeon).", "r²SCAN optical spectrum in VASP, 4 runs (100 to 103 atoms): 403 to 1,046 s each on 16 vCPUs (AMD EPYC).", "melt and quench on the learned potential PET-MAD-S 1.6 (with VASP's single points, to correct its pressure), 2 runs (100 to 103 atoms): 5,061 to 6,889 s each on 4 vCPUs (AMD EPYC, Intel Xeon)."]}